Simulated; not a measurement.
{"formula": "WMoSe4", "space_group": "Cmm2", "property": "band gap under pressure", "method": {"name": "r²SCAN+rVV10, from cells of slightly less and more volume with the shape and atoms relaxed, at 0 K", "program": "dft", "known_error": "In our tests of r²SCAN on nine mostly stiff crystals without moments, the gap's dE/d ln V was on average 1.0 eV from the measured one and its dE/dP 7 meV per GPa, though a soft crystal's error per GPa can be many times that."}, "notes": ["Its molecules, chains or layers are only weakly bound to one another, so the modulus, and any slope per GPa, is rough.", "The slopes leave out spin–orbit coupling, which can change them."], "caution": "Some of these results are doubtful; see the notes after them.", "values": {"gap_slope_with_pressure_meV_per_GPa": -93.7, "gap_slope_with_log_volume_eV": 3.31, "least_direct_gap_slope_with_log_volume_eV": 0.24, "hydrostatic_bulk_modulus_GPa": 35.3}, "structure": {"cell": {"a": 3.311, "b": 13.329, "c": 5.713}, "sites": [["W", "2a", 0, 0, 0], ["Mo", "2b", 0, 0.5, 0.4978], ["Se", "4e", 0, 0.1247, 0.3323], ["Se", "4e", 0, 0.3756, 0.8327]], "relaxed_in": "r²SCAN+rVV10", "starting_structure": "a calculated one from the Open Quantum Materials Database"}, "ground_state": {"method": "r²SCAN+rVV10", "program": "dft", "energy_above_hull_meV_per_atom": 6, "band_gap_eV": 1.08, "band_gap_with_spin_orbit_eV": 1.04, "magnetic_order": "none"}, "notes_on_the_results": {"notes": ["With 2% less and more volume (steps of 0.02 in ln V), and the shape and atoms relaxed, the pressure changes by +0.80 and −0.61 GPa, which is a bulk modulus of 35.3 GPa. Each 1% of volume changes a by 0.08%, b by 0.79% and c by 0.13%.", "The r²SCAN+rVV10 gap changes by −68 meV when squeezed and by +64 meV when stretched, so dE/d ln V is 3.31 eV and dE/dP is −93.7 meV per GPa.", "The least direct gap changes by −4 meV when squeezed and by +6 meV when stretched, so its dE/d ln V is 0.24 eV and its dE/dP is −6.9 meV per GPa.", "In this method a strain lowers the structure's energy, so it is mechanically unstable, and these results are for it with its symmetry kept.", "A slope of under 1 eV in the volume is within the method's error, so even its sign is unsure.", "The remaining notes are on the crystal's structure and ground state.", "Another structure of this formula, one from the Materials Project in space group P-6m2, lies 5 meV per atom below the crystal.", "At its size, the gap in r²SCAN+rVV10 is typically 20 to 40% too narrow, by our tests, and can be under half the real one."]}, "run_times": {"this_property": ["r²SCAN+rVV10 relaxation in a fixed cell, 6 runs (6 atoms, 360 k-points): from 9 s (3 steps) to 17 s (4 steps) on 16 vCPUs (AMD EPYC), summing to 79 s.", "r²SCAN+rVV10 single point with band energies, 3 runs (6 atoms, 80 k-points, bands at 50 k-points): 10 to 11 s each on 4 vCPUs (AMD EPYC), summing to 32 s.", "Together these used 23 vCPU-minutes."]}}